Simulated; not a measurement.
{"compound": "C12H24B2O4", "formula": "C12H24B2O4", "g_per_mol": 253.9, "smiles": "CC1(C)OB(B2OC(C)(C)C(C)(C)O2)OC1(C)C", "crystal": "The start is a measured structure (at 120 K, Christian Kleeberg et al., 2012, doi:10.1021/jo202127c; COD 4026864). Some of its sites were disordered, and only one of each was kept. As it's used here, it's in P2_1/c and is made of molecules, with 2 C12H24B2O4 in a primitive cell.", "method": "Plane-wave PAW DFT in VASP 6.6.1, at 520 eV, without spin–orbit coupling. rev-vdW-DF2 relaxed the crystal, with its cell and in its starting symmetry unless a mode at Γ proved clearly unstable, and the free molecule. r²SCAN-D4, r²SCAN+rVV10 and, in all but the dearest crystals, PBE0-D4 are single points on those structures. The compound is taken to stay this crystal and to evaporate whole: melting, other crystal forms, the loss of a ligand and decomposition weren't calculated, so a value doesn't show that it can be sublimed. Each molecule is in a cube that keeps it over 9 Å from its images, with a dipole correction. The crystal's k-mesh is 2×2×2 for its energies, in a primitive cell of 7.4×10.2×10.2 Å. PBE0's exact exchange is cut off at 7 Å in both phases. No larger or smaller molecule was tried in the vapour. Every method shares rev-vdW-DF2's harmonic vibrations. The crystal has no thermal expansion or disorder, which overstates the entropy of sublimation and the pressure. The gas is ideal, with one conformer and any mirror image. Above its melting point the real pressure is the liquid's, which is lower. The vibrations come from finite differences, of 0.007 Å in the gas and 0.007 Å in the crystal, in a cell of 168 atoms at one k-point, with Phonopy and no dipole–dipole correction. Imaginary modes count as real, and none as under 8 cm⁻¹. By our own approximation, each group that can turn has a weak further spring, so that its entropy tends to a free rotor's and doesn't grow without limit.", "known_errors": ["In a check against measurements, rev-vdW-DF2 met our marks for enthalpies and temperatures, but missed our mark for changes between like compounds. They're mostly halides, carbonyls, cyclopentadienyls and β-diketonates, with no amide or alkoxide. Some vibrations, single points and gases' shapes were redone after its first scores.", "On 69 measured crystals the enthalpy's mean error was 13% in rev-vdW-DF2, 13% in r²SCAN-D4, 19% in r²SCAN+rVV10 and 11% in PBE0-D4, with biases of +8%, +3%, +17% and +3%. Part of that is the measurements', as two of one compound differ by 13% on average, in the 39 that have several. In rev-vdW-DF2 the change between 92 like pairs was off by 14 kJ/mol (81% of its mean size), with the right sign in 40 of the 53 changes of 10 kJ/mol or more.", "On 29, the kelvins at which a measured pressure is reached were off by 8%, 12%, 8% and 12%, in that order of methods, and the pressures by a mean 1.0, 1.6, 1.0 and 1.7 powers of ten. For the 16 metal-organics, hypothetical packings included, log10 of the calculated pressure over the measured one averaged +1.2, +1.9, +0.1 and +2.4, and 9 M(acac)3's entropies of sublimation were 12 to 20% too high, which r²SCAN+rVV10's high enthalpies offset.", "Hypothetical packings were off by 24% in 25 enthalpies and 15% in 6 temperatures, in rev-vdW-DF2. The worst temperature, ZrBr4's, was off by -44%.", "A second DFT program, our DFT code, repeated 44 early crystals' static energies on the same structures. It differed by a mean 1.5% in r²SCAN+rVV10, but was always lower in rev-vdW-DF2: by 4 to 7% for compounds with carbon, and by up to 18% for halides.", "In small crystals, 680 eV (six tested) or finer grids (five) moved the static energies by 0.6% at most. Another 3 Å on the least vacuum and the mesh's least repeat (eleven) moved them by up to 0.3%, or 2% in SbI3. A larger cell for the vibrations moved six crystals' entropies by up to 1.6%, and their lowest optical modes by up to 7%, but in 39 whose first cell had forces of over 0.04 eV/Å it moved the entropy by up to 6%, and in 17 of those a low mode by 10 to 58%. ", "For a random 30 early molecules of over 35 atoms, a longer search of the gas's shapes, from another seed, gained at most 0.6 kJ/mol (0.3% of the static energy). "], "spin": {"net_unpaired_electrons": "0", "about": "No other spin of the crystal's own molecule was calculated."}, "sublimation": [{"change": "C12H24B2O4, crystal → C12H24B2O4, gas", "static_energy_kJ_per_mol": {"rev-vdW-DF2": 112.5, "r²SCAN-D4": 98.3, "r²SCAN+rVV10": 113.6, "PBE0-D4": 92.3, "range": "21.3 kJ/mol, 20% of their mean size"}, "enthalpy_at_298_K_kJ_per_mol": {"rev-vdW-DF2": 108.4, "r²SCAN-D4": 94.1, "r²SCAN+rVV10": 109.5, "PBE0-D4": 88.2, "range": "21.3 kJ/mol, 21% of their mean size"}, "entropy_at_298_K_and_1_bar_J_per_mol_K": 218, "zero_point_change_kJ_per_mol": -1.8}], "vapour_pressure_over_the_crystal": {"°C": [25, 75, 125, 175], "log10_Pa": {"r²SCAN-D4": [2.3, 4.0, 5.3], "r²SCAN+rVV10": [-2.8, 2.0, 3.6], "PBE0-D4": [0.9, 3.1, 4.8, 6.0]}, "K_at_which_it_is_133_Pa_(1_Torr)": {"rev-vdW-DF2": 398, "r²SCAN-D4": 345, "r²SCAN+rVV10": 402, "PBE0-D4": 323, "range": "79 K, 22% of their mean size"}}, "parts_of_the_first_static_energy_kJ_per_mol": {"parting_the_rigid_molecules_in_rev-vdW-DF2": 115.9, "their_relaxing_in_the_gas_in_rev-vdW-DF2": -3.4, "the_D4_term_of_r²SCAN-D4": 62.1, "the_D4_term_of_PBE0-D4": 98.1}, "in_rev-vdW-DF2": {"mean_bonds_Å": {"measured": {"B–O": 1.362, "B–B": 1.704}, "relaxed_crystal": {"B–O": 1.377, "B–B": 1.702}, "gas": {"B–O": 1.381, "B–B": 1.7}}, "crystal": {"density_g_per_cm3": 1.156, "short_contacts_between_molecules_Å": {"O···H": 2.44, "B···H": 2.94, "H···H": 2.27}, "lowest_optical_modes_at_Γ_cm-1": "33 37 44 48 50 56 60 61 63 66 69 74", "space_group": "P2_1/c", "hall_symbol": "-P 2ybc", "cell_Å_and_degrees": [10.25, 7.444, 10.167, 90.0, 109.901, 90.0], "fractional_sites": "O 0.8041 0.5655 0.8992; O 0.9501 0.4278 0.8019; C 0.7294 0.7553 0.6956; C 0.5796 0.5043 0.7279; C 0.8339 0.4838 0.5552; C 0.7602 0.2340 0.6797; C 0.7271 0.5633 0.7473; C 0.8130 0.4270 0.6903; B 0.9349 0.4983 0.9211; H 0.8360 0.8022 0.7142; H 0.6712 0.7674 0.5827; H 0.6810 0.8444 0.7522; H 0.5779 0.3751 0.7795; H 0.5298 0.6052 0.7744; H 0.5174 0.4915 0.6160; H 0.8844 0.6157 0.5648; H 0.8990 0.3835 0.5270; H 0.7335 0.4907 0.4692; H 0.7465 0.1908 0.7777; H 0.6605 0.2184 0.5933; H 0.8362 0.1436 0.6596"}, "gas": {"C12H24B2O4": {"search": "The learned potential OrbMol-v2 relaxed 24 shaken starts, with any groups turned, and no other isomer tried. DFT relaxed the shape that it has in the crystal's start, and the potential's lowest. They ended within 0.3 kJ/mol.", "dipole_D": 0.0, "symmetry_within_0.3_Å_with_its_nearly_free_rotors_taken_as_round": {"symmetry_number": 4}, "lowest_modes_cm-1": "2i 38 38 99 100 143 143 186 221 225 232 232", "structure_Å": "O 0.603 -0.580 1.798; O 1.177 -1.585 -0.188; O -1.805 0.393 -0.720; O 0.025 1.772 -0.890; C 0.185 -2.827 2.535; C 2.186 -1.560 3.358; C 2.133 -3.692 0.549; C 3.403 -1.537 0.711; C -2.084 0.878 -3.056; C -3.631 1.866 -1.349; C -0.688 3.387 -2.558; C -1.505 3.486 -0.190; C 1.285 -1.832 2.164; C 2.033 -2.203 0.838; C -2.195 1.466 -1.649; C -1.123 2.569 -1.352; B 0.468 -0.569 0.423; B -0.468 0.569 -0.423; H -0.474 -3.028 1.678; H 0.607 -3.779 2.889; H -0.424 -2.394 3.342; H 2.878 -0.732 3.162; H 1.571 -1.294 4.229; H 2.771 -2.458 3.613; H 1.142 -4.158 0.475; H 2.658 -3.848 -0.405; H 2.706 -4.202 1.341; H 4.135 -1.987 1.399; H 3.767 -1.671 -0.319; H 3.342 -0.458 0.915; H -1.049 0.583 -3.282; H -2.424 1.594 -3.819; H -2.717 -0.019 -3.114; H -3.763 2.137 -0.293; H -4.302 1.024 -1.573; H -3.934 2.721 -1.975; H -1.543 3.940 -2.979; H -0.257 2.752 -3.343; H 0.074 4.118 -2.251; H -1.818 2.904 0.689; H -2.318 4.172 -0.469; H -0.626 4.084 0.091"}}}, "doubts": ["Some of these results are doubtful; see the notes after them."], "notes_on_the_results": {"doubts": ["Free C12H24B2O4 has 1 mode under 15 cm⁻¹ in size. Unless it's only a group's turning, such a mode swings too far in the harmonic model, and each may overstate the pressure two to four times."]}, "run_times": ["r²SCAN single point on a molecule, to choose its spin, in VASP (42 atoms): 54 s on 16 vCPUs (AMD EPYC).", "rev-vdW-DF2 relaxation of a crystal and its cell in VASP (84 atoms): 434 s on 16 vCPUs (AMD EPYC).", "rev-vdW-DF2 force constants of a crystal by finite differences in VASP, 2 runs (168 atoms): 2,801 to 2,978 s each on 16 vCPUs (AMD EPYC, Intel Xeon).", "phonons and free energies from the force constants, in Phonopy (84 atoms): 3 s on 4 vCPUs (AMD EPYC).", "single points on a crystal, up to r²SCAN+rVV10, in VASP (84 atoms): 169 s on 16 vCPUs (AMD EPYC).", "single points on a crystal, up to PBE0, in VASP (84 atoms): 673 s on 16 vCPUs (AMD EPYC).", "rev-vdW-DF2 single point on a molecule in its crystal's shape, in VASP (42 atoms): 161 s on 16 vCPUs (AMD EPYC).", "a search of a molecule's shapes, with the learned potential OrbMol-v2 (42 atoms): 89 s on 8 vCPUs (AMD EPYC).", "rev-vdW-DF2 relaxation of a molecule in VASP, 2 runs (42 atoms): 455 to 617 s each on 16 vCPUs (AMD EPYC, Intel Xeon).", "rev-vdW-DF2 force constants of a molecule by finite differences in VASP, 2 runs (42 atoms): 1,873 to 2,362 s each on 16 vCPUs (AMD EPYC, Intel Xeon).", "single points on a molecule, up to r²SCAN+rVV10, in VASP (42 atoms): 393 s on 16 vCPUs (Intel Xeon).", "single points on a molecule, up to PBE0, in VASP (42 atoms): 310 s on 16 vCPUs (AMD EPYC)."]}